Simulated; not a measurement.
{"formula": "SnGe2F6", "space_group": "C2/c", "property": "phonon spectrum", "method": {"name": "harmonic phonons by finite displacements in r²SCAN+rVV10", "program": "Our DFT code for the forces and phonopy 4.13 for the interpolation, with our own scripts for the force constants and sums", "known_error": "In our tests of r²SCAN, 11 of 136 crystals with a measured structure had an imaginary mode, and in 7 crystals whose lowest mode was at 20i to 73i cm⁻¹, VASP's lay within 9 cm⁻¹ of it."}, "notes": ["The force constants are from frozen waves at 6 distinct wavevectors, on a superlattice that is at least 14 Å across.", "The LO–TO splitting is from Born charges and ε∞ found by perturbation theory in our DFT code with r²SCAN.", "The optical frequencies at Γ are without the shift of the longitudinal modes.", "The zone's boundary is listed only where a wave doubles the cell.", "The dispersion's lines are in the reciprocal axes of the conventional cell, and run from Γ up to the wave that doubles the primitive cell. A point with * is interpolated, which is least sure for the lowest branches, and can make a real mode imaginary. At ζ = 0 the longitudinal modes have their shift for that direction. A mode with * that lies below the lowest calculated one may be the interpolation's own error.", "A negative frequency is an imaginary one.", "Wavevectors q are in the reciprocal axes of the conventional cell. After ≡ comes the shortest equivalent one.", "The values leave out spin–orbit coupling.", "The remaining notes are on the crystal's structure and ground state.", "The gap of a halide in r²SCAN+rVV10 is typically 25 to 35% too narrow, by our tests."], "caution": "Some of these results are doubtful; see the notes after them.", "values": {"has_imaginary_modes": true, "most_imaginary_frequency_cm-1": -15, "most_imaginary_at": "q = (1, 0, 0) ≡ (0, 1, 0)", "highest_frequency_cm-1": 583, "optical_frequencies_at_gamma_cm-1": [8, 36, 44, 49, 50, 53, 60, 71, 85, 86, 87, 89, 89, 96, 101, 108, 112, 118, 123, 126, 131, 138, 145, 146, 160, 175, 189, 210, 232, 234, 241, 245, 251, 253, 292, 297, 323, 325, 330, 340, 348, 377, 405, 420, 436, 446, 450, 522, 532, 536, 545], "highest_longitudinal_frequency_at_gamma_cm-1": 580, "frequencies_at_zone_boundary_cm-1": {"q = (1, 0, 0) ≡ (0, 1, 0)": [-15, 21, 29, 43, 51, 53, 58, 60, 63, 67, 73, 74, 82, 83, 86, 88, 100, 103, 115, 120, 121, 127, 137, 141, 150, 156, 156, 158, 190, 196, 218, 222, 236, 239, 239, 250, 263, 283, 310, 311, 317, 334, 336, 355, 394, 418, 434, 444, 467, 468, 512, 528, 531, 583], "q = (1/2, 1/2, 1/2)": [14, 22, 32, 34, 41, 42, 47, 48, 54, 71, 78, 80, 82, 84, 89, 93, 98, 108, 122, 125, 125, 126, 127, 130, 136, 149, 157, 162, 169, 185, 233, 233, 235, 241, 246, 254, 264, 269, 312, 314, 329, 331, 348, 361, 388, 400, 427, 451, 456, 467, 518, 532, 543, 568], "q = (0, 0, 1/2)": [17, 17, 31, 31, 34, 34, 45, 45, 58, 58, 79, 79, 85, 85, 92, 92, 103, 103, 120, 120, 131, 131, 133, 133, 142, 142, 151, 151, 170, 170, 227, 227, 243, 243, 257, 257, 264, 264, 322, 322, 331, 331, 353, 353, 380, 380, 430, 430, 469, 469, 522, 522, 557, 557], "q = (1/2, 1/2, 0)": [23, 25, 31, 34, 44, 50, 50, 58, 63, 68, 74, 77, 82, 87, 88, 96, 97, 109, 111, 124, 125, 130, 133, 136, 139, 150, 156, 164, 180, 191, 220, 227, 235, 243, 243, 245, 259, 287, 311, 318, 327, 330, 350, 350, 383, 426, 433, 443, 446, 466, 520, 536, 537, 569], "q = (1, 0, 1/2)": [24, 24, 45, 45, 51, 51, 55, 55, 58, 58, 74, 74, 86, 86, 92, 92, 109, 109, 118, 118, 127, 127, 140, 140, 146, 146, 158, 158, 187, 187, 235, 235, 240, 240, 242, 242, 256, 256, 318, 318, 324, 324, 352, 352, 422, 422, 432, 432, 455, 455, 516, 516, 560, 560]}, "dispersion_cm-1": {"(ζ, 0, 0)": {"ζ = 0": [0, 0, 0, 8, 36, 46, 49, 50, 54, 60, 71, 85, 87, 88, 89, 89, 101, 108, 112, 118, 120, 126, 131, 138, 145, 146, 155, 170, 175, 189, 218, 232, 237, 241, 245, 251, 253, 292, 313, 323, 325, 340, 348, 377, 379, 405, 436, 446, 450, 451, 532, 536, 545, 553], "ζ = 1/2*": [10, 30, 34, 35, 40, 45, 53, 56, 60, 65, 71, 79, 81, 86, 89, 91, 101, 104, 116, 123, 126, 131, 132, 142, 143, 152, 155, 162, 178, 192, 220, 226, 236, 238, 244, 248, 261, 285, 314, 317, 326, 329, 348, 361, 386, 424, 430, 440, 452, 460, 522, 530, 540, 568], "ζ = 1": [-15, 21, 29, 43, 51, 53, 58, 60, 63, 67, 73, 74, 82, 83, 86, 88, 100, 103, 115, 120, 121, 127, 137, 141, 150, 156, 156, 158, 190, 196, 218, 222, 236, 239, 239, 250, 263, 283, 310, 311, 317, 334, 336, 355, 394, 418, 434, 444, 467, 468, 512, 528, 531, 583]}, "(0, ζ, 0)": {"ζ = 0": [0, 0, 0, 8, 36, 44, 49, 50, 53, 60, 71, 85, 86, 88, 89, 89, 96, 101, 112, 113, 118, 123, 126, 131, 145, 146, 152, 160, 182, 189, 210, 232, 234, 245, 249, 253, 263, 292, 297, 323, 325, 330, 341, 348, 377, 420, 425, 436, 450, 479, 522, 532, 545, 580], "ζ = 5/12*": [-24, 14, 27, 28, 36, 47, 50, 53, 56, 62, 76, 81, 81, 87, 88, 92, 94, 107, 112, 117, 118, 124, 134, 136, 145, 149, 154, 159, 182, 197, 213, 225, 239, 242, 244, 251, 262, 290, 301, 320, 321, 331, 340, 351, 385, 420, 432, 437, 457, 476, 518, 532, 539, 580], "ζ = 1/2*": [-24, 16, 28, 33, 38, 47, 51, 56, 57, 62, 75, 80, 81, 87, 88, 93, 93, 107, 113, 117, 118, 128, 135, 137, 144, 150, 154, 159, 182, 199, 214, 224, 239, 241, 243, 251, 261, 289, 302, 319, 320, 331, 339, 352, 387, 419, 435, 436, 459, 475, 517, 532, 536, 581], "ζ = 1": [-15, 21, 29, 43, 51, 53, 58, 60, 63, 67, 73, 74, 82, 83, 86, 88, 100, 103, 115, 120, 121, 127, 137, 141, 150, 156, 156, 158, 190, 196, 218, 222, 236, 239, 239, 250, 263, 283, 310, 311, 317, 334, 336, 355, 394, 418, 434, 444, 467, 468, 512, 528, 531, 583]}, "(0, 0, ζ)": {"ζ = 0": [0, 0, 0, 8, 36, 44, 49, 50, 55, 60, 71, 85, 87, 89, 89, 92, 101, 108, 112, 118, 119, 126, 131, 138, 141, 145, 146, 168, 175, 189, 220, 232, 241, 245, 245, 251, 253, 292, 323, 324, 325, 340, 340, 348, 377, 405, 436, 446, 450, 476, 532, 536, 545, 554], "ζ = 1/24*": [-5, 2, 7, 12, 35, 44, 48, 50, 56, 60, 71, 85, 87, 87, 91, 92, 101, 108, 112, 119, 119, 126, 130, 138, 141, 145, 147, 168, 175, 189, 220, 232, 241, 244, 246, 250, 254, 292, 323, 324, 325, 340, 340, 348, 377, 405, 436, 446, 450, 476, 532, 536, 546, 554], "ζ = 1/4*": [14, 20, 26, 28, 32, 39, 45, 47, 60, 64, 76, 80, 81, 87, 90, 97, 100, 101, 117, 123, 123, 126, 127, 140, 143, 145, 152, 162, 169, 177, 222, 232, 234, 242, 250, 253, 261, 286, 317, 325, 329, 334, 347, 350, 376, 396, 433, 442, 456, 475, 525, 527, 554, 556], "ζ = 1/2": [17, 17, 31, 31, 34, 34, 45, 45, 58, 58, 79, 79, 85, 85, 92, 92, 103, 103, 120, 120, 131, 131, 133, 133, 142, 142, 151, 151, 170, 170, 227, 227, 243, 243, 257, 257, 264, 264, 322, 322, 331, 331, 353, 353, 380, 380, 430, 430, 469, 469, 522, 522, 557, 557]}}, "density_of_states": {"bin_width_cm-1": 40, "percent_of_modes": [7, 14, 14, 14, 5, 6, 8, 4, 8, 2, 4, 5, 1, 4, 2], "percent_imaginary": 0.8}, "mean_frequency_cm-1": null, "zero_point_energy_meV_per_atom": null, "vibrational_entropy_J_per_K_mol_atoms": null, "isochoric_heat_capacity_J_per_K_mol_atoms": null}, "structure": {"cell": {"a": 10.652, "b": 9.67, "c": 7.577, "beta": 132.75}, "sites": [["Sn", "4e", 0, 0.1089, 0.25], ["Ge", "8f", 0.1555, 0.3749, 0.0901], ["F", "8f", 0.1058, 0.0701, 0.7139], ["F", "8f", 0.2062, 0.4032, 0.3788], ["F", "8f", 0.2293, 0.1965, 0.183]], "relaxed_in": "r²SCAN+rVV10", "starting_structure": "a calculated one from the Alexandria database"}, "ground_state": {"method": "r²SCAN+rVV10", "program": "our DFT code", "energy_above_hull_meV_per_atom": 81, "magnetic_order": "none"}, "notes_on_the_results": {"notes": ["There are imaginary modes at 1 of the 6 wavevectors that were calculated. The lowest calculated mode is 15i cm⁻¹ at the zone-boundary point q = (1, 0, 0) ≡ (0, 1, 0). It has 42% of its kinetic energy on F, 37% on Sn and 20% on Ge. F moves furthest. So the crystal would probably distort at 0 K, unless zero-point motion prevents it. Heat can make such a structure stable, which harmonic phonons can't show.", "The sums over the modes don't count as values, since they need every mode to be real. With every imaginary mode, which is 0.8% of all, taken as a real one of the same size, the sums over the zone give a mean frequency of 214 cm⁻¹, a zero-point energy of 39.8 meV per atom, and at 298 K an entropy of 34.0 and a heat capacity of 22.1 J/(K·mol of atoms). The lowest gap in the spectrum runs from 200 to 210 cm⁻¹.", "The remaining notes are on the crystal's structure and ground state.", "Started from a learned potential's guess instead, DFT relaxes the crystal into another form, with space group C2/c and 17.38 Å³ per atom, which is 10 meV per atom lower, and which the energy above the hull doesn't count."]}, "run_times": {"this_property": ["Our DFT code, r²SCAN+rVV10 single point (18 atoms, 4×4×4 k-mesh): 19 s on 4 vCPUs (AMD EPYC).", "Our DFT code, r²SCAN+rVV10 single point, 125 runs: from 8 s (18 atoms, 4×4×4 k-mesh) to 42 s (36 atoms, 32 k-points) on 16 vCPUs, summing to 39 min.", "Our DFT code, r²SCAN DFPT permittivity and Born charges with their ground state (18 atoms, 32 k-points, further k-points of its own for the field's response): 14 s on 16 vCPUs (AMD EPYC).", "phonopy, phonon spectrum and thermal properties from given force constants (18 atoms): 9 s on 4 vCPUs (AMD EPYC).", "phonopy, phonon density of states from given force constants (18 atoms): 4 s on 4 vCPUs (AMD EPYC).", "phonopy, phonon dispersion from given force constants (18 atoms): 2 s on 4 vCPUs (AMD EPYC).", "Together these used 11 vCPU-hours."]}}